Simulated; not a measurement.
{"formula": "ScPd6Cu", "space_group": "Fm-3m", "property": "electric field gradients and quadrupole couplings", "method": {"name": "r²SCAN", "program": "our DFT code", "known_error": "In our tests on 74 crystals, 83 quadrupole couplings of various elements lay typically 10% from the measured ones, and within 25% four times in five, though small ones can be far off."}, "notes": ["The gradients are for atoms at rest. Vzz is the tensor's principal value of largest size. A coupling is the size of eQVzz/h, for the isotope's tabulated quadrupole moment Q (Stone, IAEA, INDC(NDS)-0833, 2021).", "The gradient at Pd is what is left of large parts that cancel. In our repeats of gradients over 0.3 × 10²¹ V/m² that passed our other checks, our DFT code's and VASP's sizes differed by over a quarter at 3 of 36 sites of Pd and 12 of 55 of Pt."], "structure": {"cell": {"a": 7.825}, "sites": [["Sc", "4a", 0, 0, 0], ["Pd", "24d", 0, 0.25, 0.25], ["Cu", "4b", 0.5, 0.5, 0.5]], "relaxed_in": "r²SCAN", "starting_structure": "a calculated one, made by putting other elements into a structure from the Materials Project or the Crystallography Open Database and relaxing it with the learned potential PET-OMat"}, "values": {"sites": {"Sc": {"Vzz_1e21_V_per_m2": 0.0}, "Pd": {"Vzz_1e21_V_per_m2": 10.1, "asymmetry": 0.2, "Vzz_axis": "along ⟨110⟩ (towards a neighbouring Sc)", "isotope": "105Pd", "quadrupole_coupling_size_MHz": 162, "highest_NQR_line_MHz": 48.1}, "Cu": {"Vzz_1e21_V_per_m2": 0.0}}}, "ground_state": {"method": "r²SCAN", "program": "our DFT code", "energy_above_hull_meV_per_atom": 55, "magnetic_order": "none"}, "notes_on_the_results": {"notes": ["By Löwdin's projections, Pd's d orbitals hold 9.38 electrons, and dxy + dx²−y² − (dxz + dyz)/2 − dz² is +0.04, with z along the axis of Vzz. These counts move charge from anions to cations, so they compare only between sites with like neighbours, and to about 0.03 electron. A positive imbalance makes Vzz more positive, but uneven p orbitals, which aren't counted, often outweigh it."]}, "run_times": {"this_property": ["Our DFT code, r²SCAN single point with electric field gradients, 2 runs (8 atoms): 13 s (12×12×12 k-mesh) and 21 s (15×15×15 k-mesh) on 4 vCPUs (AMD EPYC).", "Our DFT code, r²SCAN single point (8 atoms, 9×9×9 k-mesh): 10 s on 4 vCPUs (AMD EPYC).", "Together these used 2.9 vCPU-minutes."]}}